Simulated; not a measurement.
{"formula": "AgTe2", "space_group": "Pa-3", "property": "optical response and colour of a metal", "method": {"name": "r²SCAN+rVV10", "program": "dft", "known_error": "In our tests on 21 metals, its reflectance near 633 nm missed the measured one by 4 percentage points in the median, but by 19 to 28 in copper, TiN and AuAl₂, and in an earlier test by 38 in VN."}, "notes": ["The spectrum is that of independent particles, without local fields or spin–orbit coupling. The free electrons' damping isn't calculated, but taken as 0.1 eV. The transitions between bands are smeared by 0.1 eV, and their lifetimes, which would smooth peaks and dips, are left out.", "A reflectance is a flat surface's at normal incidence, and the colour is that of its mirror reflection in daylight. They and ε are means over polarisations. The film is free-standing and has that mean ε, and the sunlight is AM1.5G. The sphere is far smaller than the wavelength, and a value for a range is a mean over photon energy. The dip is the lowest clear local minimum from 390 to 750 nm, and its place is only rough.", "r²SCAN+rVV10 puts the filled d bands of Ag too high, so any transitions from them begin too low, in a true metal by some tenths of an eV.", "The lowest plasmon is taken as the first energy at which ε₁ rises through zero with an ε₂ under 2, or under 5 if that zero is sharp. The strongest peak of energy loss can lie far higher. Over 8 eV ε₁ often grazes zero, so the plasmon can be many eV wide, and another zero could have counted. Its energy hasn't been tested against measurement."], "caution": "The crystal's structure or ground state is in some doubt; see the notes after the results.", "structure": {"cell": {"a": 6.96}, "sites": [["Ag", "4a", 0, 0, 0], ["Te", "8c", 0.3872, 0.3872, 0.3872]], "relaxed_in": "r²SCAN+rVV10", "starting_structure": "a calculated one, made by putting other elements into a structure from the Materials Project or the Crystallography Open Database and relaxing it with the learned potential PET-OMat"}, "values": {"unscreened_plasma_energy_of_free_electrons_eV": 3.49, "lowest_plasmon_eV": 15.77, "interband_onset_eV": null, "reflectance_percent": {"450 nm": 35, "550 nm": 44, "633 nm": 38, "650 nm": 37}, "permittivity_at_633_nm": {"ε1": 7.3, "ε2": 11}, "dip_in_reflectance": {"wavelength_nm": 410, "reflectance_percent": 28}, "interband_ε2": {"0.5 eV": 39, "0.75 eV": 21, "1 eV": 10, "1.25 eV": 7.8, "1.5 eV": 6.2, "2 eV": 11, "3 eV": 6.1, "5 eV": 8.1}, "colour_CIELAB": {"L*": 71, "a*": -7, "b*": 8, "C*": 11}, "sunlight_absorbed_by_an_opaque_piece_percent": 56, "daylight_through_a_10_nm_film_percent": 34, "absorption_of_a_small_sphere_in_water_um2_per_um3": {"400 to 700 nm": 19, "700 to 1350 nm": 12}, "mean_interband_ε2_from_800_to_2500_nm": 14}, "ground_state": {"method": "r²SCAN+rVV10", "program": "dft", "energy_above_hull_meV_per_atom": 10, "magnetic_order": "none"}, "notes_on_the_results": {"notes": ["The mean ε₁ first rises through zero at 1.37 eV, but with an ε₂ of 7.3 that is too damped to count as a plasmon. The lowest zero that is sharp, or has little loss, is the plasmon at 15.77 eV.", "Up to 8 eV, the mean ε₂ of the transitions between bands has local peaks of 14 at 2.2 eV and 10 at 4.3 eV. It is already over 1 at 0.3 eV, the lowest energy that is looked at, so no onset is given. A clear window, in which it stays under 1 just above the plasmon, is looked for only where the plasmon lies under 5 eV.", "Between 0.5 and 5 eV, a small sphere of it in water absorbs with its most prominent peak at 1.35 eV, where its cross-section for each volume is 16 μm² per μm³ and ε is −0.32 + 7.5i. By 5 eV that cross-section has risen further, to 46. The sphere's plasmon needs ε₁ near −3.5 and a small ε₂.", "The remaining notes are on the crystal's structure and ground state.", "Only estimates put some other structures of this formula higher, so one may still be lower. They rest partly on a stored DFT result in the DFT code's r²SCAN, shifted by a fit to the scale of the DFT code's r²SCAN+rVV10, and partly on a structure that a learned potential relaxed, and DFT didn't."]}, "run_times": {"this_property": ["r²SCAN+rVV10 single point with independent-particle optics (12 atoms, 250 k-points, 196 bands, k·p interpolation between the k-points): 1.9 min on 4 vCPUs (Intel Xeon)."]}}